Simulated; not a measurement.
{"formula": "Zr2FeCo2", "space_group": "Immm", "property": "magnetic moments under pressure", "method": {"name": "r²SCAN, from cells of slightly less and more volume with the shape and atoms relaxed, at 0 K", "program": "dft", "known_error": "In our tests of r²SCAN on three strongly magnetic metals, the net moment's fall with pressure was within 12% of the measured one in two of them, but three times too small in YFe₂, and in 29 crystals whose d ln m/d ln V was 1 or more, another meta-GGA found no magnetic order in half, and typically differed by a factor of two in the rest."}, "notes": ["The remaining notes are on the crystal's structure and ground state.", "r²SCAN puts the magnetic metals Cr, Fe and Co too low in energy beside many of their compounds, so one that has been made can seem unstable, most of all where that element is among its competing phases.", "r²SCAN can give a metal moments that are too large, or that the real one lacks, and can choose the wrong order."], "structure": {"cell": {"a": 3.877, "b": 5.162, "c": 7.792}, "sites": [["Zr", "4i", 0, 0, 0.2965], ["Fe", "2b", 0, 0.5, 0.5], ["Co", "4g", 0, 0.2618, 0]], "relaxed_in": "r²SCAN", "starting_structure": "a calculated one from the Alexandria database"}, "values": {"log_moment_slope_with_log_volume": 1.62, "hydrostatic_bulk_modulus_GPa": 143}, "ground_state": {"method": "r²SCAN", "program": "dft", "energy_above_hull_meV_per_atom": 85, "magnetic_order": "antiferromagnetic"}, "notes_on_the_results": {"notes": ["With 2% less and more volume (steps of 0.02 in ln V), and the shape and atoms relaxed, in the same magnetic order, the pressure changes by +2.99 and −2.73 GPa, which is a bulk modulus of 143 GPa. Each 1% of volume changes a by 0.39%, b by 0.28% and c by 0.33%.", "The integral of the spin density's size, which is 1.32 μB per atom, changes by −3.23% when squeezed and by +3.25% when stretched, so d ln m/d ln V is 1.62."]}, "run_times": {"this_property": ["r²SCAN relaxation in a fixed cell, 8 runs (10 atoms, 600 k-points, spin-polarised): from 14 s to 63 s (both of those: 3 steps) on 16 vCPUs, summing to 4.0 min."]}}